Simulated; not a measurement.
{"formula": "FeCoIr", "space_group": "I4mm", "property": "Mössbauer parameters", "of": {"nucleus": "193Ir"}, "method": {"name": "r²SCAN", "program": "dft", "known_error": "These runs use the DFT code's usual PAW data, as the ground state did."}, "notes": ["The hyperfine field rests on the calculated magnetic order, leaves out its orbital and dipolar parts, which can be as large, and isn't given as a value. It has hardly been tested at this nucleus, and may be several times off.", "Spin–orbit coupling is left out, which can move the gradients at and beside Ir. In our tests it moved some heavy elements' by next to nothing, and Bi's in Bi₂Se₃ by over half.", "The gradients are those of the magnetic state, whose order, uneven filling of the orbitals or slight distortion can give a site a gradient or an asymmetry that the structure's symmetry forbids.", "The remaining notes are on the crystal's structure and ground state.", "r²SCAN puts the magnetic metals Cr, Fe and Co too low in energy beside many of their compounds, so one that has been made can seem unstable, most of all where that element is among its competing phases.", "The magnetic orders were compared without spin–orbit coupling, which is strong on Ir, and can change which is lowest.", "r²SCAN can give a metal moments that are too large, or that the real one lacks, and can choose the wrong order."], "caution": "The crystal's structure or ground state is in some doubt; see the notes after the results.", "structure": {"cell": {"a": 2.9, "c": 9.005}, "sites": [["Fe", "2a", 0, 0, 0], ["Co", "2a", 0, 0, 0.3514], ["Ir", "2a", 0, 0, 0.6723]], "relaxed_in": "r²SCAN", "starting_structure": "a calculated one from the Alexandria database"}, "values": {"sites": {"Ir": {"isomer_shift_mm_per_s": 0.09, "quadrupole_splitting_mm_per_s": 0.46, "Vzz_1e21_V_per_m2": 2.96, "asymmetry": 0, "Vzz_axis": "along c", "contact_hyperfine_field_T": null}}}, "ground_state": {"method": "r²SCAN", "program": "dft", "energy_above_hull_meV_per_atom": 39, "magnetic_order": "ferromagnetic"}, "notes_on_the_results": {"notes": ["The parameters are for atoms at rest. Velocities are for the γ ray of 73 keV. The splitting has the sign of eQVzz, for the ground level's tabulated quadrupole moment Q of +751 mb (Stone, IAEA, INDC(NDS)-0833, 2021).", "At Ir the calculation gives a contact hyperfine field of −118.8 T, counted as positive along the crystal's net spin moment.", "By Löwdin's projections in the DFT code, Ir's d orbitals hold 8.12 electrons, and dxy + dx²−y² − (dxz + dyz)/2 − dz² is −0.02, with z along the axis of Vzz. These counts move charge from anions to cations, so they compare only between sites with like neighbours, and to about 0.03 electron. A positive imbalance makes Vzz more positive, but uneven p orbitals, which aren't counted, often outweigh it.", "The isomer shift is against Ir metal, from the density at the nucleus by a straight line that is fitted to the measured shifts of 7 sites. So few sites make the known error itself unsure, and five of them are complex ions, which we calculated in salts of our own choice.", "The remaining notes are on the crystal's structure and ground state.", "The crystal's relaxation moved far from the starting structure.", "The crystal's relaxation began in space group Imm2 with 3 atoms in the primitive cell, and ended within 0.03 Å of the higher symmetry of space group I4mm."]}, "run_times": {"this_property": ["r²SCAN single point with electric field gradients (3 atoms, 26,244 k-points, spin-polarised): 2.0 min on 16 vCPUs (Intel Xeon).", "r²SCAN single point with electric field gradients on a coarser k-mesh as a check (3 atoms, 10,800 k-points, spin-polarised): 2.0 min on 4 vCPUs (Intel Xeon).", "r²SCAN single point (3 atoms, 6,561 k-points, spin-polarised): 54 s on 4 vCPUs (AMD EPYC).", "Together these used 43 vCPU-minutes."]}}